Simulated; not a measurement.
{"material": "monolayer PtSe₂ on Os(0001)", "family": "contacts to monolayer semiconductors", "design": {"channel": "PtSe2", "contact": "Os", "face": null}, "system": "monolayer PtSe₂ on Os(0001)", "channel": "PtSe₂", "contact": "Os", "contact_structure": "hcp", "contact_face": "(0001)", "method": "One unstrained sheet on a slab of the contact, relaxed in r²SCAN+rVV10 by our DFT code, with 0.1 eV of Gaussian smearing, from a structure that the learned potential PET-MAD had chosen and relaxed. The free sheet's HSE06 band edges, with spin–orbit shifts from r²SCAN in VASP, are placed by the electrostatic potential at the sheet's innermost atoms. The values are the cells' weighted mean.", "check_against_measurements": {"summary": "Against published spectra of 18 monolayers on clean conductors (such as those of Bruix et al.), hole barriers were 0.20 eV off (root mean square, and 0.64 at worst), and the change from one channel to another 0.13 eV off, while three monolayer transistors' electron barriers (Xing et al. and Liu et al.) were 0.16 to 0.63 eV under the calculated ones. The change from one contact to another is much less sure: in those spectra it was 0.23 eV off, no better than predicting no change (0.20), and in devices, mostly of thicker flakes that were calculated as one sheet, it was 0.34 eV off against 0.42, a gain that rests on one laboratory's series, with only 5 of 14 large calculated changes measured at half their size or more. One more measured contact gave no result, as its relaxation didn't settle. A later comparison, with one spectrum each of MoSSe, WSSe, PtTe₂, phosphorene, arsenene and PbI₂ (such as that of Sakano et al.), was worse: their hole barriers were 0.38 eV off (0.73 for phosphorene), and a change of channel 0.41 eV, against 0.73 for predicting none. Beyond those, only the dichalcogenides of Mo and W, PtSe₂, InSe and GaSe were compared. The other properties, the metallic compounds and most of the other contacts weren't.", "properties": {"electron barrier": {"bar": "missed, with an error of 0.23 eV in a change of contact in spectra, against 0.20 for predicting no change, though it met the bar in devices and, over all the spectra, for a change of channel", "least_change_taken_as_resolved": "0.45 eV"}, "hole barrier": {"bar": "missed, with an error of 0.23 eV in a change of contact in spectra, against 0.20 for predicting no change, though it met the bar in devices and, over all the spectra, for a change of channel", "least_change_taken_as_resolved": "0.45 eV"}}, "failed": {"a barrier's change between two contacts, against spectra": "an error in a change of 0.23 eV, against a bar of 0.40 and 0.20 for predicting no change, though it beat that against devices"}}, "limits": "This is an ideal, clean and static contact to an undoped sheet, unlike a metal that is evaporated straight onto one. The free sheet's edges are moved rigidly, which leaves out the contact's screening of the gap and the mixing of their states. Barriers read from transistors can be far lower. Only pure Fe, Co and Ni have spin, and no charge density wave is looked for, though a contact's free top layer can relax into one. The sheet can shift one thin slab's work function by up to about 0.3 eV.", "caution": "Some of these results are doubtful; see the notes after them.", "definitions": "The electron barrier is the sheet's conduction edge less the Fermi level, and the hole barrier the Fermi level less its valence edge. The spacing is between the two facing planes of atoms. The work of separation parts the two without letting either relax.", "free_sheet": {"structure": "1T", "lattice_A": [3.684, 3.684], "ionisation_energy_eV": 5.874, "electron_affinity_eV": 4.133}, "values": {"electron_barrier_eV": 1.174, "hole_barrier_eV": 0.567, "work_function_of_slab_underside_eV": 5.501, "vacuum_level_change_on_adding_sheet_eV": -0.423, "rigid_work_of_separation_J_per_m2": 1.728, "spacing_between_outer_planes_A": 2.359}, "cells": [{"contact_thickness": "5 planes", "contact_strains": [-0.0101, -0.0101], "area_A2": 82.29, "weight": 0.5, "values": {"electron_barrier_eV": 1.181, "hole_barrier_eV": 0.56, "work_function_of_slab_underside_eV": 5.477, "vacuum_level_change_on_adding_sheet_eV": -0.386, "rigid_work_of_separation_J_per_m2": 1.733, "spacing_between_outer_planes_A": 2.359}, "largest_force_eV_per_A": 0.018, "structure_from_learned_potential": {"cell_A": [[-1.842, 9.572, 0.0], [-7.369, -6.382, 0.0], [0.0, 0.0, 27.874]], "symbols": ["Pt", "Se", "Se", "Pt", "Se", "Se", "Pt", "Se", "Se", "Pt", "Se", "Se", "Pt", "Se", "Se", "Pt", "Se", "Se", "Pt", "Se", "Se", "Os", "Os", "Os", "Os", "Os", "Os", "Os", "Os", "Os", "Os", "Os", "Os", "Os", "Os", "Os", "Os", "Os", "Os", "Os", "Os", "Os", "Os", "Os", "Os", "Os", "Os", "Os", "Os", "Os", "Os", "Os", "Os", "Os", "Os", "Os", "Os", "Os", "Os", "Os", "Os", "Os", "Os", "Os", "Os", "Os", "Os", "Os", "Os", "Os", "Os", "Os", "Os", "Os", "Os", "Os", "Os", "Os", "Os", "Os", "Os", "Os", "Os", "Os", "Os", "Os"], "positions_A": [[-11.336, -0.975, 19.317], [-11.276, 1.106, 20.678], [-9.506, 0.074, 17.694], [-13.174, 2.208, 19.461], [-13.185, 4.331, 20.874], [-11.415, 3.304, 18.113], [-9.489, 2.194, 19.312], [-9.433, 4.358, 20.727], [-7.579, 3.247, 17.968], [-11.349, 5.401, 19.465], [-11.341, 7.598, 20.682], [-9.561, 6.402, 17.972], [-5.816, 2.193, 19.462], [-5.871, 4.374, 20.728], [-3.966, 3.19, 18.114], [-7.655, 5.394, 19.285], [-7.664, 7.45, 20.726], [-5.832, 6.535, 17.968], [-9.512, 8.58, 19.313], [-9.565, 10.674, 20.677], [-7.593, 9.695, 18.111], [0.008, 0.002, 15.575], [-1.117, 2.474, 15.607], [-2.668, 0.238, 15.651], [-4.241, -1.987, 15.606], [-5.81, -4.172, 15.545], [-2.263, 4.912, 15.58], [-3.831, 2.724, 15.651], [-5.404, 0.474, 15.65], [-6.944, -1.726, 15.574], [-3.397, 7.357, 15.581], [-4.967, 5.16, 15.575], [-6.545, 2.948, 15.606], [-8.083, 0.737, 15.58], [-1.417, -0.654, 13.49], [-2.551, 1.8, 13.49], [-4.11, -0.409, 13.49], [-5.668, -2.618, 13.49], [-7.227, -4.827, 13.49], [-3.684, 4.254, 13.49], [-5.243, 2.045, 13.49], [-6.802, -0.164, 13.49], [-0.992, 4.009, 13.49], [-4.818, 6.709, 13.49], [-6.377, 4.5, 13.49], [-7.936, 2.291, 13.49], [-2.126, 6.464, 13.49], [0.0, 0.0, 11.294], [-1.134, 2.454, 11.294], [-2.692, 0.245, 11.294], [-4.251, -1.964, 11.294], [-5.81, -4.173, 11.294], [-2.267, 4.909, 11.294], [-3.826, 2.7, 11.294], [-5.385, 0.491, 11.294], [-6.944, -1.718, 11.294], [-3.401, 7.363, 11.294], [-4.96, 5.154, 11.294], [-6.519, 2.945, 11.294], [-8.077, 0.736, 11.294], [-1.417, -0.654, 9.1], [-2.551, 1.8, 9.1], [-4.11, -0.409, 9.1], [-5.668, -2.618, 9.1], [-7.227, -4.827, 9.1], [-3.684, 4.254, 9.1], [-5.243, 2.045, 9.1], [-6.802, -0.164, 9.1], [-0.992, 4.009, 9.1], [-4.818, 6.709, 9.1], [-6.377, 4.5, 9.1], [-7.936, 2.291, 9.1], [-2.126, 6.464, 9.1], [0.0, 0.0, 7.0], [-1.134, 2.454, 7.0], [-2.692, 0.245, 7.0], [-4.251, -1.964, 7.0], [-5.81, -4.173, 7.0], [-2.267, 4.909, 7.0], [-3.826, 2.7, 7.0], [-5.385, 0.491, 7.0], [-6.944, -1.718, 7.0], [-3.401, 7.363, 7.0], [-4.96, 5.154, 7.0], [-6.519, 2.945, 7.0], [-8.077, 0.736, 7.0]]}, "structure_after_dft": {"cell_A": [[-1.842, 9.572, 0.0], [-7.369, -6.382, 0.0], [0.0, 0.0, 27.874]], "symbols": ["Pt", "Se", "Se", "Pt", "Se", "Se", "Pt", "Se", "Se", "Pt", "Se", "Se", "Pt", "Se", "Se", "Pt", "Se", "Se", "Pt", "Se", "Se", "Os", "Os", "Os", "Os", "Os", "Os", "Os", "Os", "Os", "Os", "Os", "Os", "Os", "Os", "Os", "Os", "Os", "Os", "Os", "Os", "Os", "Os", "Os", "Os", "Os", "Os", "Os", "Os", "Os", "Os", "Os", "Os", "Os", "Os", "Os", "Os", "Os", "Os", "Os", "Os", "Os", "Os", "Os", "Os", "Os", "Os", "Os", "Os", "Os", "Os", "Os", "Os", "Os", "Os", "Os", "Os", "Os", "Os", "Os", "Os", "Os", "Os", "Os", "Os", "Os"], "positions_A": [[-11.328, -0.984, 19.275], [-11.285, 1.091, 20.632], [-9.502, 0.073, 17.716], [-13.175, 2.189, 19.407], [-13.19, 4.326, 20.756], [-11.41, 3.302, 18.081], [-9.504, 2.185, 19.277], [-9.411, 4.357, 20.635], [-7.639, 3.248, 17.875], [-11.339, 5.407, 19.413], [-11.333, 7.596, 20.632], [-9.535, 6.441, 17.882], [-5.833, 2.198, 19.407], [-5.888, 4.391, 20.633], [-3.972, 3.189, 18.081], [-7.66, 5.392, 19.18], [-7.679, 7.429, 20.633], [-5.812, 6.483, 17.875], [-9.513, 8.593, 19.273], [-9.57, 10.68, 20.63], [-7.593, 9.687, 18.077], [0.012, 0.009, 15.565], [-1.125, 2.472, 15.586], [-2.673, 0.239, 15.629], [-4.241, -1.979, 15.585], [-5.81, -4.172, 15.537], [-2.266, 4.919, 15.566], [-3.83, 2.72, 15.629], [-5.401, 0.477, 15.628], [-6.94, -1.732, 15.563], [-3.393, 7.358, 15.565], [-4.974, 5.159, 15.564], [-6.537, 2.944, 15.584], [-8.086, 0.733, 15.566], [-1.417, -0.654, 13.488], [-2.551, 1.8, 13.488], [-4.11, -0.409, 13.488], [-5.668, -2.618, 13.488], [-7.227, -4.827, 13.488], [-3.684, 4.254, 13.488], [-5.243, 2.045, 13.488], [-6.802, -0.164, 13.488], [-0.992, 4.009, 13.488], [-4.818, 6.709, 13.488], [-6.377, 4.5, 13.488], [-7.936, 2.291, 13.488], [-2.126, 6.464, 13.488], [0.0, 0.0, 11.306], [-1.134, 2.454, 11.306], [-2.692, 0.245, 11.306], [-4.251, -1.964, 11.306], [-5.81, -4.173, 11.306], [-2.267, 4.909, 11.306], [-3.826, 2.7, 11.306], [-5.385, 0.491, 11.306], [-6.944, -1.718, 11.306], [-3.401, 7.363, 11.306], [-4.96, 5.154, 11.306], [-6.519, 2.945, 11.306], [-8.077, 0.736, 11.306], [-1.417, -0.654, 9.125], [-2.551, 1.8, 9.125], [-4.11, -0.409, 9.125], [-5.668, -2.618, 9.125], [-7.227, -4.827, 9.125], [-3.684, 4.254, 9.125], [-5.243, 2.045, 9.125], [-6.802, -0.164, 9.125], [-0.992, 4.009, 9.125], [-4.818, 6.709, 9.125], [-6.377, 4.5, 9.125], [-7.936, 2.291, 9.125], [-2.126, 6.464, 9.125], [0.0, 0.0, 7.039], [-1.134, 2.454, 7.039], [-2.692, 0.245, 7.039], [-4.251, -1.964, 7.039], [-5.81, -4.173, 7.039], [-2.267, 4.909, 7.039], [-3.826, 2.7, 7.039], [-5.385, 0.491, 7.039], [-6.944, -1.718, 7.039], [-3.401, 7.363, 7.039], [-4.96, 5.154, 7.039], [-6.519, 2.945, 7.039], [-8.077, 0.736, 7.039]]}}, {"contact_thickness": "6 planes", "contact_strains": [-0.0101, -0.0101], "area_A2": 82.29, "weight": 0.5, "values": {"electron_barrier_eV": 1.167, "hole_barrier_eV": 0.574, "work_function_of_slab_underside_eV": 5.524, "vacuum_level_change_on_adding_sheet_eV": -0.459, "rigid_work_of_separation_J_per_m2": 1.723, "spacing_between_outer_planes_A": 2.358}, "largest_force_eV_per_A": 0.037, "structure_from_learned_potential": {"cell_A": [[-1.842, 9.572, 0.0], [-7.369, -6.382, 0.0], [0.0, 0.0, 30.053]], "symbols": ["Pt", "Se", "Se", "Pt", "Se", "Se", "Pt", "Se", "Se", "Pt", "Se", "Se", "Pt", "Se", "Se", "Pt", "Se", "Se", "Pt", "Se", "Se", "Os", "Os", "Os", "Os", "Os", "Os", "Os", "Os", "Os", "Os", "Os", "Os", "Os", "Os", "Os", "Os", "Os", "Os", "Os", "Os", "Os", "Os", "Os", "Os", "Os", "Os", "Os", "Os", "Os", "Os", "Os", "Os", "Os", "Os", "Os", "Os", "Os", "Os", "Os", "Os", "Os", "Os", "Os", "Os", "Os", "Os", "Os", "Os", "Os", "Os", "Os", "Os", "Os", "Os", "Os", "Os", "Os", "Os", "Os", "Os", "Os", "Os", "Os", "Os", "Os", "Os", "Os", "Os", "Os", "Os", "Os", "Os", "Os", "Os", "Os", "Os", "Os", "Os"], "positions_A": [[-11.336, -0.972, 21.494], [-11.276, 1.108, 22.856], [-9.506, 0.076, 19.872], [-13.174, 2.21, 21.64], [-13.184, 4.334, 23.053], [-11.414, 3.305, 20.292], [-9.488, 2.195, 21.49], [-9.433, 4.36, 22.905], [-7.578, 3.249, 20.146], [-11.349, 5.402, 21.642], [-11.342, 7.6, 22.859], [-9.56, 6.404, 20.149], [-5.814, 2.196, 21.641], [-5.87, 4.377, 22.906], [-3.966, 3.192, 20.291], [-7.655, 5.396, 21.463], [-7.665, 7.453, 22.905], [-5.833, 6.539, 20.148], [-9.511, 8.582, 21.49], [-9.564, 10.675, 22.856], [-7.592, 9.697, 20.29], [0.009, 0.002, 17.753], [-1.117, 2.474, 17.785], [-2.668, 0.237, 17.829], [-4.24, -1.987, 17.784], [-5.809, -4.173, 17.722], [-2.263, 4.912, 17.758], [-3.831, 2.724, 17.829], [-5.404, 0.474, 17.828], [-6.944, -1.726, 17.752], [-3.397, 7.357, 17.759], [-4.967, 5.16, 17.752], [-6.545, 2.948, 17.784], [-8.083, 0.737, 17.757], [-1.417, -0.654, 15.669], [-2.551, 1.8, 15.669], [-4.11, -0.409, 15.669], [-5.668, -2.618, 15.669], [-7.227, -4.827, 15.669], [-3.684, 4.254, 15.669], [-5.243, 2.045, 15.669], [-6.802, -0.164, 15.669], [-0.992, 4.009, 15.669], [-4.818, 6.709, 15.669], [-6.377, 4.5, 15.669], [-7.936, 2.291, 15.669], [-2.126, 6.464, 15.669], [0.0, 0.0, 13.469], [-1.134, 2.454, 13.469], [-2.692, 0.245, 13.469], [-4.251, -1.964, 13.469], [-5.81, -4.173, 13.469], [-2.267, 4.909, 13.469], [-3.826, 2.7, 13.469], [-5.385, 0.491, 13.469], [-6.944, -1.718, 13.469], [-3.401, 7.363, 13.469], [-4.96, 5.154, 13.469], [-6.519, 2.945, 13.469], [-8.077, 0.736, 13.469], [-1.417, -0.654, 11.298], [-2.551, 1.8, 11.298], [-4.11, -0.409, 11.298], [-5.668, -2.618, 11.298], [-7.227, -4.827, 11.298], [-3.684, 4.254, 11.298], [-5.243, 2.045, 11.298], [-6.802, -0.164, 11.298], [-0.992, 4.009, 11.298], [-4.818, 6.709, 11.298], [-6.377, 4.5, 11.298], [-7.936, 2.291, 11.298], [-2.126, 6.464, 11.298], [0.0, 0.0, 9.1], [-1.134, 2.454, 9.1], [-2.692, 0.245, 9.1], [-4.251, -1.964, 9.1], [-5.81, -4.173, 9.1], [-2.267, 4.909, 9.1], [-3.826, 2.7, 9.1], [-5.385, 0.491, 9.1], [-6.944, -1.718, 9.1], [-3.401, 7.363, 9.1], [-4.96, 5.154, 9.1], [-6.519, 2.945, 9.1], [-8.077, 0.736, 9.1], [-1.417, -0.654, 7.0], [-2.551, 1.8, 7.0], [-4.11, -0.409, 7.0], [-5.668, -2.618, 7.0], [-7.227, -4.827, 7.0], [-3.684, 4.254, 7.0], [-5.243, 2.045, 7.0], [-6.802, -0.164, 7.0], [-0.992, 4.009, 7.0], [-4.818, 6.709, 7.0], [-6.377, 4.5, 7.0], [-7.936, 2.291, 7.0], [-2.126, 6.464, 7.0]]}, "structure_after_dft": {"cell_A": [[-1.842, 9.572, 0.0], [-7.369, -6.382, 0.0], [0.0, 0.0, 30.053]], "symbols": ["Pt", "Se", "Se", "Pt", "Se", "Se", "Pt", "Se", "Se", "Pt", "Se", "Se", "Pt", "Se", "Se", "Pt", "Se", "Se", "Pt", "Se", "Se", "Os", "Os", "Os", "Os", "Os", "Os", "Os", "Os", "Os", "Os", "Os", "Os", "Os", "Os", "Os", "Os", "Os", "Os", "Os", "Os", "Os", "Os", "Os", "Os", "Os", "Os", "Os", "Os", "Os", "Os", "Os", "Os", "Os", "Os", "Os", "Os", "Os", "Os", "Os", "Os", "Os", "Os", "Os", "Os", "Os", "Os", "Os", "Os", "Os", "Os", "Os", "Os", "Os", "Os", "Os", "Os", "Os", "Os", "Os", "Os", "Os", "Os", "Os", "Os", "Os", "Os", "Os", "Os", "Os", "Os", "Os", "Os", "Os", "Os", "Os", "Os", "Os", "Os"], "positions_A": [[-11.325, -0.98, 21.453], [-11.29, 1.095, 22.803], [-9.499, 0.078, 19.892], [-13.168, 2.192, 21.561], [-13.184, 4.333, 22.909], [-11.398, 3.306, 20.246], [-9.502, 2.19, 21.454], [-9.407, 4.382, 22.795], [-7.66, 3.253, 20.026], [-11.336, 5.417, 21.563], [-11.325, 7.592, 22.802], [-9.515, 6.47, 20.028], [-5.834, 2.2, 21.561], [-5.903, 4.387, 22.795], [-3.973, 3.202, 20.245], [-7.657, 5.397, 21.328], [-7.659, 7.422, 22.794], [-5.798, 6.468, 20.027], [-9.511, 8.599, 21.452], [-9.564, 10.694, 22.802], [-7.596, 9.684, 20.243], [0.016, 0.009, 17.73], [-1.127, 2.469, 17.741], [-2.676, 0.243, 17.788], [-4.242, -1.977, 17.741], [-5.81, -4.172, 17.703], [-2.267, 4.924, 17.726], [-3.832, 2.715, 17.788], [-5.395, 0.478, 17.788], [-6.944, -1.736, 17.73], [-3.388, 7.356, 17.726], [-4.976, 5.164, 17.73], [-6.534, 2.944, 17.74], [-8.091, 0.729, 17.726], [-1.417, -0.654, 15.654], [-2.551, 1.8, 15.654], [-4.11, -0.409, 15.654], [-5.668, -2.618, 15.654], [-7.227, -4.827, 15.654], [-3.684, 4.254, 15.654], [-5.243, 2.045, 15.654], [-6.802, -0.164, 15.654], [-0.992, 4.009, 15.654], [-4.818, 6.709, 15.654], [-6.377, 4.5, 15.654], [-7.936, 2.291, 15.654], [-2.126, 6.464, 15.654], [0.0, 0.0, 13.499], [-1.134, 2.454, 13.499], [-2.692, 0.245, 13.499], [-4.251, -1.964, 13.499], [-5.81, -4.173, 13.499], [-2.267, 4.909, 13.499], [-3.826, 2.7, 13.499], [-5.385, 0.491, 13.499], [-6.944, -1.718, 13.499], [-3.401, 7.363, 13.499], [-4.96, 5.154, 13.499], [-6.519, 2.945, 13.499], [-8.077, 0.736, 13.499], [-1.417, -0.654, 11.293], [-2.551, 1.8, 11.293], [-4.11, -0.409, 11.293], [-5.668, -2.618, 11.293], [-7.227, -4.827, 11.293], [-3.684, 4.254, 11.293], [-5.243, 2.045, 11.293], [-6.802, -0.164, 11.293], [-0.992, 4.009, 11.293], [-4.818, 6.709, 11.293], [-6.377, 4.5, 11.293], [-7.936, 2.291, 11.293], [-2.126, 6.464, 11.293], [0.0, 0.0, 9.14], [-1.134, 2.454, 9.14], [-2.692, 0.245, 9.14], [-4.251, -1.964, 9.14], [-5.81, -4.173, 9.14], [-2.267, 4.909, 9.14], [-3.826, 2.7, 9.14], [-5.385, 0.491, 9.14], [-6.944, -1.718, 9.14], [-3.401, 7.363, 9.14], [-4.96, 5.154, 9.14], [-6.519, 2.945, 9.14], [-8.077, 0.736, 9.14], [-1.417, -0.654, 7.054], [-2.551, 1.8, 7.054], [-4.11, -0.409, 7.054], [-5.668, -2.618, 7.054], [-7.227, -4.827, 7.054], [-3.684, 4.254, 7.054], [-5.243, 2.045, 7.054], [-6.802, -0.164, 7.054], [-0.992, 4.009, 7.054], [-4.818, 6.709, 7.054], [-6.377, 4.5, 7.054], [-7.936, 2.291, 7.054], [-2.126, 6.464, 7.054]]}}], "notes_on_the_results": {"notes": ["the sheet is chemically bound, by over 1 J/m², so mixed states may lie in its gap, and the barriers only say where the free sheet's edges would lie"]}, "run_times": ["starting structure from the learned potential PET-MAD, 2 runs (86 to 99 atoms): 59 to 73 s each on 16 vCPUs (AMD EPYC, Intel Xeon).", "r²SCAN+rVV10 relaxation in our DFT code (86 atoms): 754 s on 16 vCPUs (AMD EPYC).", "r²SCAN+rVV10 single point in our DFT code, 2 runs (86 to 99 atoms): 249 to 307 s each on 60 vCPUs (Intel Xeon).", "r²SCAN+rVV10 single points on the whole and its two parts in our DFT code (86 atoms): 595 s on 16 vCPUs (AMD EPYC).", "r²SCAN+rVV10 relaxation in our DFT code (99 atoms): 699 s on 60 vCPUs (Intel Xeon).", "r²SCAN+rVV10 single points on the whole and its two parts in our DFT code (99 atoms): 223 s on 60 vCPUs (Intel Xeon)."]}